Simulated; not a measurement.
{"formula": "Rb2SrMnBr6", "space_group": "Fm-3m", "property": "altermagnetism and spin splitting", "method": {"name": "r²SCAN+U+rVV10 (U = 1.7 eV on Mn)", "program": "dft", "known_error": "Its classing of a given order agreed with a second analysis for all 137 antiferromagnets in our tests, so it is as sure as the calculated order and structure."}, "notes": ["In the calculated order, spins are opposed in half of the Mn–Mn pairs at 7.91 Å and in all at 11.19 Å. The real crystal's pattern can be another.", "The remaining notes are on the crystal's structure and ground state.", "In our tests on five chlorides and bromides, the gap in r²SCAN with a U was up to 1.5 eV too narrow.", "r²SCAN+U+rVV10 can choose the wrong magnetic order, or give one to a crystal that really has none."], "structure": {"cell": {"a": 11.193}, "sites": [["Rb", "8c", 0.25, 0.25, 0.25], ["Sr", "4a", 0, 0, 0], ["Mn", "4b", 0.5, 0.5, 0.5], ["Br", "24e", 0.2627, 0, 0]], "relaxed_in": "r²SCAN+U+rVV10 (U = 1.7 eV on Mn)", "starting_structure": "a calculated one from the Alexandria database"}, "values": {"is_altermagnet": false, "largest_spin_moment_within_a_sphere_μB": 4.54}, "ground_state": {"method": "r²SCAN+U+rVV10", "program": "dft", "energy_above_hull_meV_per_atom": 59, "magnetic_order": "antiferromagnetic"}, "notes_on_the_results": {"notes": ["It isn't an altermagnet, since a translation takes one spin's atoms to the other's, which makes the two spins' bands the same at every k-point. None of the orders that were searched is one.", "The remaining notes are on the crystal's structure and ground state.", "The spins lie 7.9 Å or more apart and hardly couple, so they would be paramagnetic at all but the lowest temperatures."]}}